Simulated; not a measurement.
{"fragment": "CF2O", "formula": "COF2", "face": "Ir(111)", "about": "Part of a network of reactions for the thermal atomic layer deposition of Ir on itself. The slab was cut from the crystal at rev-vdW-DF2's lattice (a = 3.859 Å), and is 11.1 Å thick, with its lowest 67% of atoms held. In rev-vdW-DF2's tests of this slab with Cl, CO and an adatom, a finer k-mesh than the energies' moved an energy of adsorption by up to 0.02 eV (1.0%), a wider cell (where the site was the same) by 0.05 eV (2.3%), and more held layers by 0.06 eV (2.9%), where the percentages are of those energies' mean size.", "method": "Plane-wave PAW DFT. rev-vdW-DF2 made the structures and vibrations, from starts that learned potentials proposed, and r²SCAN+rVV10, optB88-vdW and RPBE are single points on those structures. optB88-vdW is close kin to rev-vdW-DF2, so their agreement shows little, and RPBE has no dispersion, so it binds large fragments too weakly. A star marks what is adsorbed. Each fragment is alone in its cell on a clean face, where a film that grows is crowded and rough. Energies are electronic, with no zero-point energy unless they say so. The slab is Ir96, with its lowest 64 atoms held, in a cell of 1.03 nm² by 27.5 Å, with a dipole correction. Its k-mesh is 2×2 shifted for structures and 3×3 shifted for energies, which are extrapolated from a Gaussian smearing of 0.2 eV. Each energy had a search for lower electronic states. rev-vdW-DF2's also tested for a magnet, and the other methods have spin only where it found one. Free molecules and solids were relaxed in rev-vdW-DF2 too, in cells and meshes of their own, and each method has one cutoff for them and the slab. Atoms count as bonded within 1.22 times the sum of their covalent radii plus 0.1 Å, and hollows of different stacking aren't told apart. Wavenumbers are with the slab held still, so by the reduced mass the stretch of a bond to one of its atoms is too low, by up to about half where that atom is much the lighter.", "search": "The learned potential PET-MAD relaxed 56 starts, which were made by docking it at random sites. It then tried 32 changes to the lowest. Another learned potential relaxed 96 more starts. DFT relaxed 5 of the proposed structures.", "known_errors": ["Against 9 binding energies of H, O and small molecules on Ru, Rh and Ir, derived from measurements, the mean absolute error was 0.33 eV (29% of the mean size) in rev-vdW-DF2, 0.49 (43%) in r²SCAN+rVV10, 0.33 (29%) in optB88-vdW and 0.29 (25%) in RPBE. In rev-vdW-DF2, all of them were too strong. RPBE's error is mostly that of NH₃ and two alkanes, which it binds too weakly or not at all. In rev-vdW-DF2, 7 differences between them of over 0.2 eV (0.61 on average) were 25% off, and 100% had the right sign. So rev-vdW-DF2 missed our pass mark (0.2 eV and 25%, with differences under 50% off and 85% right in sign). Trends between faces are barely tested. No measured case had a halogen, a precursor or a large ligand, or was on Mo or a compound.", "A random 75 early fragments were searched again, about three times as hard and from another seed. In rev-vdW-DF2 that found a state over 0.1 eV lower (3% of a mean formation energy) in 6 of them, by at most 0.8 eV. The larger ones among them had had about 50 to 65 starts on PET-MAD, where later ones have 112."], "first_starts_that_became_something_else_on_PET-MAD": {"CFO* + F*": 7, "CO* + 2 F*": 1}, "adsorption_energy_eV": {"reaction": "CF2O(g) → CF2O*", "rev-vdW-DF2": -0.48, "r²SCAN+rVV10": -0.77, "optB88-vdW": -0.49, "RPBE": 0.44, "range": "1.21 eV, 222% of their mean size (0.29 eV without RPBE)", "signs": "differ, but only by RPBE's"}, "formation_energy_eV": {"reaction": "H2O(g) + CH4(g) + 2 HF(g) → CF2O* + 4 H2(g)", "rev-vdW-DF2": 2.28, "r²SCAN+rVV10": 2.23, "optB88-vdW": 2.19, "RPBE": 3.43, "range": "1.24 eV, 49% of their mean size (0.09 eV without RPBE)", "signs": "agree"}, "desorption": {"about": "Whole, by detailed balance with an ideal gas, assuming that every collision sticks with no barrier, on 15 sites a nm². It may react sooner. The adsorbate's atoms vibrate harmonically on a rigid slab, with imaginary modes and those under 50 cm⁻¹ raised to that, which understates the entropy of what is loosely bound.", "°C": [200, 300, 400], "rev-vdW-DF2_zero_point_change_on_adsorbing_eV": -0.0, "free_energy_of_adsorption_at_10_Pa_eV": {"r²SCAN+rVV10": [0.53, 0.8, 1.06], "optB88-vdW": [0.81, 1.08, 1.34]}, "log10_rate_constant_per_s": {"r²SCAN+rVV10": [9.6, 11.0, 11.9], "optB88-vdW": [12.6, 13.4, 14.0], "range": [3.0, 2.4, 2.1]}, "unbound_at_this_structure_or_too_weakly_bound_for_a_rate_in": ["rev-vdW-DF2", "RPBE"]}, "in_rev-vdW-DF2": {"bonded": "O to 2 Ir; C to 1 Ir", "bonds_to_the_slab_Å": {"O1–Ir(s)": [2.2, 2.2], "C2–Ir(s)": [2.07]}, "own_bonds_Å": {"O1–C2": 1.4, "C2–F3": 1.37, "C2–F4": 1.37}, "bader_charge_e": -0.66, "bader_charges_e": {"O1": -0.9, "C2": 1.49, "F3": -0.62, "F4": -0.62}, "work_function_eV": {"clean": 5.75, "with_it": 6.09}, "d_band_centre_of_the_bonded_atoms_when_clean_eV": -2.13, "largest_move_of_a_slab_atom_Å": 0.09, "wavenumbers_cm-1": "72 137 138 239 248 376 520 528 708 889 986 1000", "poses_and_their_eV_above_it_on_the_structures_mesh": [["O to 2 Ir; C to 1 Ir", 0.0], ["O to 1 Ir; C to 1 Ir", 0.04], ["O to 1 Ir; C to 1 Ir", 0.07], ["no bond to the slab", 0.27]], "structure_Å": "O1 0.00 0.00 1.75; C2 -1.19 0.69 1.98; F3 -0.92 1.79 2.75; F4 -2.01 -0.10 2.75; Ir(s) -0.46 -1.31 0.04; Ir(s) 0.90 1.05 0.04; Ir(s) -1.90 1.10 0.08"}, "run_times": ["a search for a fragment's poses with the learned potential PET-MAD (100 atoms): 198 s on 16 vCPUs (AMD EPYC).", "relaxations with a learned potential, and not DFT (100 atoms): 12 s on one shared H100.", "rev-vdW-DF2 relaxation of a slab, 6 runs (96 to 100 atoms): 58 to 1,013 s each on 16 vCPUs (AMD EPYC, Intel Xeon).", "rev-vdW-DF2 single point on a slab, with a search for lower electronic states, 4 runs (96 to 100 atoms): 30 to 1,670 s each on 16 vCPUs (AMD EPYC, Intel Xeon).", "r²SCAN+rVV10 single point on a slab, with a search for lower electronic states, 2 runs (96 to 100 atoms): 206 to 384 s each on 16 vCPUs (AMD EPYC, Intel Xeon).", "optB88-vdW single point on a slab, with a search for lower electronic states, 2 runs (96 to 100 atoms): 52 to 175 s each on 16 vCPUs (AMD EPYC, Intel Xeon).", "RPBE single point on a slab, with a search for lower electronic states, 2 runs (96 to 100 atoms): 39 to 62 s each on 16 vCPUs (AMD EPYC, Intel Xeon).", "rev-vdW-DF2 force constants of an adsorbate by finite differences in the DFT code (100 atoms): 768 s on 16 vCPUs (Intel Xeon)."]}